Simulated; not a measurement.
{"formula": "RbF", "space_group": "Fm-3m", "property": "sound speeds, the Debye temperature, and rough estimates of the thermal conductivity", "method": {"name": "Christoffel's equation for sound, starting from the crystal as relaxed in AM05", "program": "VASP 6.6.1", "run_in": "AM05", "by_quantity": ["Debye temperature, longitudinal speed of sound, transverse speed of sound: AM05, from the elastic constants"], "in_general": "The elastic constants, from strained cells in the ground state's own method, give the speeds and the Debye temperature. Cahill's model gives the conductivity of a glass, and Slack's formula a rough one for the crystal, with no scattering calculated and the anharmonicity guessed from Poisson's ratio. In our test on 51 measured crystals, with r²SCAN's elastic constants, Slack's was typically off by a factor of 2.6, either way. The ground state's own program gives the stresses. Our own scripts fit the elastic constants to them, and apply the published formulas."}, "structure": {"cell": {"a": 5.69}, "sites": [["Rb", "4a", 0, 0, 0], ["F", "4b", 0.5, 0.5, 0.5]], "relaxed_in": "AM05", "starting_structure": "a measured one from the Crystallography Open Database"}, "values": {"longitudinal_sound_speed_of_a_polycrystal_in_km/s": 3.35, "shear_sound_speed_of_a_polycrystal_in_km/s": 1.91, "Debye_mean_of_the_sound_speeds_in_km/s": 2.11, "highest_sound_speed_in_any_direction_in_km/s": 3.57, "lowest_sound_speed_in_any_direction_in_km/s": 1.73, "acoustic_impedance_of_a_polycrystal_in_MRayl": 12.6, "Debye_temperature_from_the_elastic_constants_in_K": 221, "least_lattice_thermal_conductivity_at_300_K_by_Cahill's_model_in_W/(m_K)": 0.47, "lattice_thermal_conductivity_at_300_K_by_Slack's_formula_in_W/(m_K)": 4.5}, "notes_on_the_results": {"notes": ["Sound, from the elastic constants by VASP's AM05: in a polycrystal 3.35 km/s lengthwise and 1.91 in shear, from a bulk modulus of 23.9 GPa, a shear modulus of 13.7 GPa and a density of 3.77 g/cm³. Its acoustic impedance is 12.6 MRayl.", "The three waves' speeds in km/s are 3.57, 1.73 and 1.73 along a. Over all directions they range from 1.73 to 3.57.", "Debye temperature: 221 K, from a mean speed of 2.11 km/s, which is over the single crystal's directions and weights the slowest waves most.", "Cahill's model gives 0.47 W/(m K) at 300 K for the conductivity that its lattice would have as a glass, which is roughly the least that it could have.", "Slack's formula gives 4.5 W/(m K) at 300 K, for 2 atoms in the primitive cell and a Grüneisen parameter of 1.55, which is only guessed from Poisson's ratio, 0.26. No scattering of phonons was calculated."]}, "run_times": {"this_calculation": ["The learned potential PET-OMat, finite-difference Hessian to precondition DFT's relaxation, 2 runs (2 atoms): 1 s each on 4 vCPUs (AMD EPYC).", "VASP, AM05 relaxation in a fixed cell for the elastic constants, 2 runs (2 atoms, 7×7×7 k-mesh, 1 step): 11 to 17 s each on 16 vCPUs (AMD EPYC).", "Together these used 7.6 vCPU-minutes."]}}